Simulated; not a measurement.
{"formula": "HoP", "space_group": "Fm-3m", "property": "Bader charges", "method": {"name": "r²SCAN, with Bader's analysis of the density", "program": "our DFT code", "known_error": "In our tests on ten compounds of lanthanides with 4f in the core, our DFT code's charge on the lanthanide was 0.03 to 0.08 e higher than VASP's, and no other element's differed by more."}, "notes": ["A Bader charge is not an oxidation state: in a salt it's usually smaller, and in an alloy it also counts how the atoms share the space.", "Our own script averages the atoms' charges, and gives any maximum of the density on a bond between two like atoms of a non-metal or metalloid to those atoms.", "Electrons between the atoms, as in an electride, count as an atom's unless the density has a maximum there.", "The remaining notes are on the crystal's structure and ground state.", "Ho is calculated as trivalent, with its 4f electrons held in the core, so their moment and levels are left out. Its PAW file is pslibrary's, regenerated with an added f projector that was set by agreement with VASP."], "values": {"mean_charges_e": {"Ho": 1.78, "P": -1.78}, "mean_basin_volumes_Å3": {"Ho": 15.7, "P": 29.0}}, "structure": {"cell": {"a": 5.634}, "sites": [["Ho", "4a", 0, 0, 0], ["P", "4b", 0.5, 0.5, 0.5]], "relaxed_in": "r²SCAN", "starting_structure": "a measured one from the Crystallography Open Database"}, "ground_state": {"method": "r²SCAN", "program": "our DFT code", "energy_above_hull_meV_per_atom": 0, "magnetic_order_without_4f_moments": "none"}, "run_times": {"this_property": ["Our DFT code, r²SCAN single point with Bader charges (2 atoms, 17×17×17 k-mesh): 4 s on 4 vCPUs (AMD EPYC)."]}}